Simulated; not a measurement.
{"material": "amorphous SiO₂/largely crystalline HfO₂ with an oxide layer of 75% Nd and 25% Sr", "family": "dipole layers between amorphous silica and largely crystalline hafnia", "design": {"dopant": "Nd", "codopant": "Sr", "share": 25}, "added_cations_1e14_per_cm2": {"Nd": 5.44, "Sr": 1.81}, "method": "Learned potentials made this structure. NEP89 quenched the two films, and PET-MAD relaxed them, and then, with every mass set to 25 u, melted the middle of the stack at 5000 K, held it at 3200 K for 4.5 ps, cooled it to 1400 K in 9 ps and then to 100 K, and relaxed it. r²SCAN in our DFT code at 500 eV (PAW, Γ point, dipole correction) then relaxed it for up to 12 steps, towards 0.12 eV/Å. Atoms tagged 0 stayed where the potentials put them, and those tagged 2 moved as one body. The undoped stacks' and crystalline oxides' values were calculated beforehand in our DFT code, with the same PAW files. A threshold shift is the vacuum step of a blank, which is the same stack with a layer of HfO₂, less this stack's. The learned potential is poor for open 4f shells, so it melted La in place of Nd, and only the DFT relaxation tells the two apart. There Nd is trivalent, with its 4f electrons held in the core, so their levels are left out of the gap.", "check_against_measurements": "This method missed its check: for six elements, differences between mean shifts were 0.32 V off, where 0.25 was allowed and predicting no change gives 0.44. That supports a large change's direction, and not its size. The other quantities are unchecked. No measured shift was compared for Nd. Measured with Sr alone, in other stacks: the most negative of five caps of unknown dose (Kirsch et al., Applied Physics Letters, 2008), whose shifts were 0.25 to 0.6 V in size (Sivasubramani et al., VLSI Symposium 2007).", "limits": "There is no silicon channel, gate metal or fixed charge, and the layer was put at the interface by hand. The potentials have no explicit long-range electrostatics. PET-MAD's energies favour large dipoles more than r²SCAN's do, so it probably exaggerates differences between layers. The slab's free faces can set its gap. The melt's height is fixed by an assumed volume for each oxide, which the added thickness mostly repeats.", "note": "This is one small glass. Its step scatters from glass to glass by 0.6 to 1.2 V, depending on the layer, so only the mean of many is a prediction. A state's shares are as our DFT code divides it among the atoms, and another division would give other shares.", "caution": "Some of these results are doubtful; see the notes after them.", "zero_of_the_shifts": "The blank only adds HfO₂ to HfO₂, which should shift nothing, yet its vacuum step lies 0.26 ± 0.05 V from that of the stack with no layer, for an unknown cause. So the zero of these shifts is unsure by about that much, and those from the blank were mostly more negative than the measured ones.", "threshold_shift_of_all_cells_V": {"mean": -0.916, "standard_error": 0.079, "cells": 127, "mean_from_the_stack_with_no_layer": -0.652}, "r2SCAN": {"vacuum_step_hafnia_less_silica_eV": -1.054, "slab_gap_eV": 4.548, "highest_filled_state_shares": {"O": 0.95, "Si": 0.0, "Hf": 0.05, "Nd": 0.0, "Sr": 0.0}, "lowest_empty_state_shares": {"O": 0.4, "Si": 0.0, "Hf": 0.59, "Nd": 0.0, "Sr": 0.0}, "threshold_shift_V": -0.89, "largest_force_left_eV_per_angstrom": 0.103, "dopants": {"Nd": {"effective_coordination_number": 5.04, "oxygen_bond_angstrom": 2.347, "share_of_its_oxygens_on_Si": 0.5, "share_of_its_oxygens_on_Hf": 0.5}, "Sr": {"effective_coordination_number": 5.65, "oxygen_bond_angstrom": 2.516, "share_of_its_oxygens_on_Si": 0.36, "share_of_its_oxygens_on_Hf": 0.64}}, "Si_O_Si_bridges": 42, "oxygens_on_one_Si": 12, "O_O_bonds": 0}, "structure_from_the_learned_potentials": {"cell_angstrom": [10.5, 10.5, 29.0], "elements": "O O O O O Si Si O Si Si Si Si O O O O O O Si O O O Si O Si Si O Si Si O O O O O O Si O O O O Si O O O O Si Si Si O O O Si Si Si O O O O O O O Si O O O Si O O Si Si O O Hf Hf O Hf Hf O Hf O O O O O Hf O O O O Hf O O Hf Hf Hf Hf Hf O Hf O O Hf Hf O O O O O O O O Hf O O Hf O Hf O O O O O Hf O O Hf O O O O O Hf O O O O Hf O Hf O O O Hf O O O Nd O Nd O O O O O O Nd Nd Sr O Nd Nd O Sr", "tags": "1110001010101101001111000100110001011100111010110101001111011100011100002121211222111211111221211111222121112222222222212111111221222111211212221111111111111111111", "positions_angstrom": [[7.304, 0.709, 9.646], [0.981, 8.058, 9.027], [8.293, 8.67, 12.418], [3.056, 2.138, 5.193], [9.836, 2.84, 7.486], [6.588, 8.017, 8.443], [1.855, 7.812, 11.796], [6.633, 6.939, 7.239], [2.588, 8.25, 9.116], [5.746, 5.693, 6.751], [10.103, 3.006, 13.31], [9.728, 3.36, 5.932], [9.33, 9.795, 10.325], [2.961, 8.37, 10.7], [7.892, 8.933, 8.288], [2.617, 1.103, 11.427], [4.562, 0.267, 6.361], [6.863, 2.815, 7.426], [5.81, 6.123, 11.036], [2.238, 3.626, 10.916], [9.575, 1.95, 14.437], [6.265, 7.217, 9.854], [1.737, 2.535, 6.027], [1.404, 1.349, 7.103], [3.181, 6.99, 6.606], [0.383, 6.678, 9.665], [0.522, 5.616, 8.435], [4.098, 9.515, 7.227], [9.416, 8.492, 11.274], [5.294, 0.648, 11.362], [2.936, 9.624, 8.379], [5.341, 8.984, 8.116], [10.031, 4.957, 6.057], [0.411, 8.656, 11.961], [1.696, 6.51, 6.205], [1.459, 2.184, 10.953], [3.114, 5.041, 13.166], [4.304, 2.916, 12.327], [3.284, 7.019, 8.241], [5.412, 4.876, 8.112], [4.016, 1.314, 12.243], [0.699, 1.771, 9.568], [8.988, 3.996, 12.641], [1.871, 3.975, 6.796], [0.327, 2.159, 12.113], [6.883, 3.196, 5.831], [3.469, 4.286, 11.812], [6.917, 9.407, 16.254], [3.531, 8.483, 6.104], [6.702, 8.274, 15.116], [0.426, 2.668, 5.071], [7.385, 3.928, 12.388], [5.512, 3.273, 8.226], [0.095, 1.511, 8.059], [9.441, 7.123, 10.329], [4.429, 5.241, 10.862], [1.318, 6.418, 11.009], [4.173, 0.481, 13.628], [6.562, 4.777, 5.702], [6.729, 4.273, 13.821], [7.162, 2.409, 11.78], [8.469, 10.233, 9.054], [9.449, 0.382, 7.961], [4.343, 6.039, 6.026], [8.344, 2.953, 5.224], [6.385, 1.632, 10.601], [5.568, 2.704, 9.719], [5.679, 7.005, 12.389], [0.892, 5.282, 6.897], [4.426, 1.811, 5.984], [4.299, 2.592, 7.407], [5.72, 2.302, 5.136], [7.423, 1.652, 23.499], [0.429, 2.548, 19.809], [2.17, 0.508, 23.918], [0.587, 7.995, 19.775], [3.922, 1.658, 23.498], [6.995, 8.986, 17.878], [7.274, 7.97, 19.781], [2.167, 5.762, 23.926], [0.419, 2.912, 21.92], [9.17, 8.201, 23.868], [5.654, 6.781, 20.006], [2.203, 0.269, 16.266], [3.901, 2.712, 19.77], [5.674, 0.508, 23.922], [5.744, 9.34, 20.202], [0.183, 6.402, 18.575], [0.737, 9.12, 18.163], [7.384, 2.557, 19.824], [9.157, 1.563, 19.997], [0.417, 5.437, 22.111], [3.917, 6.912, 23.496], [2.163, 0.052, 18.344], [9.17, 9.569, 22.389], [5.674, 5.316, 18.499], [9.209, 5.013, 18.359], [5.671, 4.051, 20.245], [3.941, 1.068, 15.682], [9.141, 8.807, 20.132], [9.167, 5.76, 23.929], [0.419, 1.654, 23.499], [5.671, 9.573, 22.393], [5.557, 1.5, 20.049], [5.669, 5.764, 23.925], [5.569, 10.324, 16.294], [3.937, 6.517, 18.215], [2.23, 1.492, 19.907], [7.422, 0.186, 22.101], [5.669, 2.95, 23.873], [9.17, 2.946, 23.881], [2.169, 9.575, 22.39], [2.166, 8.203, 23.862], [0.419, 8.163, 21.909], [7.42, 6.909, 23.498], [0.419, 0.19, 22.103], [9.169, 4.319, 22.406], [7.429, 2.909, 21.92], [5.666, 8.204, 23.868], [2.22, 6.767, 20.02], [3.92, 8.164, 21.91], [2.22, 4.056, 20.233], [2.224, 5.33, 18.511], [5.468, 2.479, 15.655], [2.18, 9.312, 20.27], [5.51, 0.118, 18.54], [7.364, 3.825, 18.261], [7.424, 8.158, 21.912], [3.919, 5.436, 22.113], [7.767, 6.427, 18.601], [3.923, 0.19, 22.106], [5.67, 4.324, 22.403], [2.171, 2.949, 23.873], [0.528, 1.367, 18.06], [9.178, 4.119, 20.216], [3.968, 1.358, 17.94], [0.418, 6.911, 23.495], [3.968, 4.037, 18.24], [3.896, 7.896, 19.765], [9.168, 0.503, 23.919], [9.814, 7.29, 14.838], [7.422, 5.436, 22.112], [2.167, 4.322, 22.402], [3.921, 2.912, 21.916], [2.112, 5.147, 16.432], [0.542, 3.895, 18.288], [7.583, 2.478, 16.119], [8.222, 10.296, 15.886], [1.265, 6.156, 14.552], [2.427, 7.779, 13.26], [7.19, 1.247, 18.14], [9.108, 4.496, 16.376], [6.999, 5.021, 11.242], [2.924, 2.673, 15.191], [3.889, 9.314, 18.342], [7.883, 6.115, 15.075], [5.958, 9.03, 12.976], [9.201, 10.387, 18.237], [6.056, 5.44, 16.492], [0.914, 2.834, 16.176], [4.391, 4.453, 15.169], [0.595, 4.008, 14.066], [9.981, 9.634, 14.294]]}, "structure_after_r2SCAN": {"cell_angstrom": [10.5, 10.5, 29.0], "elements": "O O O O O Si Si O Si Si Si Si O O O O O O Si O O O Si O Si Si O Si Si O O O O O O Si O O O O Si O O O O Si Si Si O O O Si Si Si O O O O O O O Si O O O Si O O Si Si O O Hf Hf O Hf Hf O Hf O O O O O Hf O O O O Hf O O Hf Hf Hf Hf Hf O Hf O O Hf Hf O O O O O O O O Hf O O Hf O Hf O O O O O Hf O O Hf O O O O O Hf O O O O Hf O Hf O O O Hf O O O Nd O Nd O O O O O O Nd Nd Sr O Nd Nd O Sr", "tags": "1110001010101101001111000100110001011100111010110101001111011100011100002121211222111211111221211111222121112222222222212111111221222111211212221111111111111111111", "positions_angstrom": [[7.305, 0.734, 9.467], [0.984, 8.056, 9.016], [8.275, 8.545, 12.338], [3.056, 2.138, 5.193], [9.836, 2.84, 7.486], [6.588, 8.017, 8.443], [1.814, 7.745, 11.769], [6.633, 6.939, 7.239], [2.588, 8.247, 9.117], [5.746, 5.693, 6.751], [10.152, 2.834, 13.169], [9.728, 3.36, 5.932], [9.3, 9.82, 10.33], [2.942, 8.313, 10.707], [7.892, 8.933, 8.288], [2.656, 0.935, 11.309], [4.562, 0.267, 6.361], [6.863, 2.815, 7.426], [5.849, 6.017, 10.955], [2.311, 3.49, 10.896], [9.666, 1.785, 14.319], [6.262, 7.177, 9.82], [1.737, 2.535, 6.027], [1.404, 1.349, 7.103], [3.181, 6.99, 6.606], [0.368, 6.68, 9.642], [0.522, 5.616, 8.435], [4.098, 9.515, 7.227], [9.409, 8.483, 11.227], [5.367, 0.497, 11.178], [2.936, 9.624, 8.379], [5.341, 8.984, 8.116], [10.031, 4.957, 6.057], [0.413, 8.642, 11.886], [1.696, 6.51, 6.205], [1.522, 2.056, 10.896], [3.301, 4.848, 13.114], [4.368, 2.676, 12.265], [3.284, 7.019, 8.241], [5.412, 4.876, 8.112], [4.085, 1.07, 12.079], [0.743, 1.737, 9.518], [9.027, 3.884, 12.591], [1.871, 3.975, 6.796], [0.328, 1.977, 11.975], [6.883, 3.196, 5.831], [3.594, 4.089, 11.743], [7.187, 8.952, 15.949], [3.531, 8.483, 6.104], [6.962, 7.756, 14.898], [0.426, 2.668, 5.071], [7.44, 3.829, 12.197], [5.512, 3.273, 8.226], [0.095, 1.511, 8.059], [9.426, 7.131, 10.261], [4.513, 5.054, 10.776], [1.288, 6.365, 10.982], [4.264, 0.095, 13.363], [6.562, 4.777, 5.702], [6.707, 4.16, 13.583], [7.25, 2.308, 11.627], [8.477, 10.225, 9.031], [9.449, 0.382, 7.961], [4.343, 6.039, 6.026], [8.344, 2.953, 5.224], [6.399, 1.56, 10.485], [5.539, 2.671, 9.699], [5.655, 6.844, 12.313], [0.892, 5.282, 6.897], [4.426, 1.811, 5.984], [4.299, 2.592, 7.407], [5.72, 2.302, 5.136], [7.664, 1.058, 23.141], [0.665, 1.99, 19.447], [2.411, -0.085, 23.561], [0.817, 7.47, 19.422], [4.163, 1.065, 23.141], [7.241, 8.515, 17.56], [7.514, 7.45, 19.436], [2.408, 5.168, 23.569], [0.661, 2.318, 21.562], [9.411, 7.608, 23.51], [5.903, 6.251, 19.669], [2.431, -0.387, 15.876], [4.125, 2.15, 19.412], [5.916, -0.085, 23.564], [5.969, 8.794, 19.848], [0.421, 5.874, 18.268], [0.947, 8.575, 17.772], [7.609, 2.004, 19.482], [9.398, 1.013, 19.635], [0.658, 4.844, 21.754], [4.159, 6.318, 23.138], [2.371, -0.497, 17.941], [9.412, 8.976, 22.032], [5.906, 4.783, 18.199], [9.436, 4.503, 18.059], [5.912, 3.477, 19.902], [4.119, 0.621, 15.404], [9.384, 8.29, 19.792], [9.409, 5.166, 23.571], [0.66, 1.061, 23.142], [5.912, 8.98, 22.036], [5.774, 0.935, 19.708], [5.911, 5.171, 23.568], [5.804, 9.826, 15.896], [4.172, 5.986, 17.904], [2.449, 0.933, 19.525], [7.664, -0.407, 21.743], [5.91, 2.357, 23.516], [9.412, 2.353, 23.524], [2.41, 8.982, 22.032], [2.408, 7.61, 23.504], [0.66, 7.57, 21.551], [7.662, 6.316, 23.141], [0.66, -0.403, 21.746], [9.411, 3.726, 22.049], [7.67, 2.316, 21.562], [5.907, 7.611, 23.51], [2.456, 6.242, 19.697], [4.162, 7.57, 21.552], [2.467, 3.489, 19.891], [2.459, 4.807, 18.226], [5.686, 1.985, 15.237], [2.407, 8.767, 19.894], [5.732, -0.42, 18.196], [7.605, 3.306, 17.946], [7.666, 7.565, 21.554], [4.16, 4.843, 21.755], [8.028, 5.931, 18.259], [4.164, -0.404, 21.748], [5.911, 3.731, 22.046], [2.413, 2.356, 23.516], [0.759, 0.869, 17.631], [9.408, 3.552, 19.882], [4.189, 0.828, 17.585], [0.659, 6.318, 23.138], [4.216, 3.502, 17.896], [4.136, 7.369, 19.412], [9.41, -0.09, 23.562], [10.021, 6.889, 14.692], [7.663, 4.842, 21.754], [2.408, 3.729, 22.045], [4.163, 2.318, 21.559], [2.336, 4.672, 16.168], [0.77, 3.394, 17.983], [7.764, 2.04, 15.873], [8.467, 9.869, 15.577], [1.474, 5.823, 14.416], [2.292, 7.677, 13.268], [7.404, 0.741, 17.795], [9.321, 4.028, 16.093], [7.098, 4.946, 11.062], [3.069, 2.2, 14.986], [4.12, 8.788, 17.98], [8.086, 5.68, 14.87], [6.116, 8.816, 12.979], [9.43, 9.882, 17.9], [6.285, 4.92, 16.23], [1.05, 2.533, 15.866], [4.587, 3.967, 14.954], [0.748, 3.773, 13.847], [10.63, 9.183, 14.407]]}, "notes_on_the_results": {"known_limit": "Where our DFT code holds a lanthanide's 4f shell in the core, it uses pslibrary's PAW files with an added f projector. That projector was set by agreement with VASP, so a repeat in VASP isn't wholly independent. "}, "run_times": ["melt and quench of 2 cells with the learned potential PET-MAD, 64 runs (163 atoms): 2,033 to 6,012 s each on 4 vCPUs (AMD EPYC, Intel Xeon).", "r²SCAN relaxation in our DFT code, 127 runs (163 atoms): 137 to 803 s each on 16 vCPUs (AMD EPYC, Intel Xeon).", "HSE06 single point in our DFT code, 4 runs (163 atoms): 498 to 912 s each on 16 vCPUs (AMD EPYC, Intel Xeon)."]}